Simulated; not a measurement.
{"formula": "C10H8Br2CdN2", "space_group": "C2/c", "property": "refractive index and optical absorption", "method": {"name": "r²SCAN+rVV10 by independent particles, moved to HSE06's gap, without excitons, local fields, phonons or spin–orbit coupling", "program": "dft", "known_error": "In our tests on 54 crystals with direct gaps over 1.2 eV, it missed the refractive index measured below the gap by 3% on average, while Abbe numbers were about a quarter too high, and absorption near the edge was often only half the measured."}, "notes": ["Local fields would lower the index and the absorption most for light polarised perpendicular to its chains.", "The onsets share the error of HSE06's gap. In our tests on 150 semiconductors to which it gave 1 to 4 eV, HSE06 missed the measured gap by 0.3 eV on average, and was up to about 1 eV too narrow in ionic ones.", "Coordinates of k are in the reciprocal axes of the conventional cell.", "The remaining notes are on the crystal's structure and ground state.", "The gap in r²SCAN+rVV10 is typically 20 to 30% too narrow, by our tests."], "caution": "Some of these results are doubtful; see the notes after them.", "values": {"refractive_index_at_long_wavelengths": 1.88, "electronic_permittivity": 3.52, "refractive_index_at_589_nm": 1.94, "refractive_index_at_589_nm_by_polarisation": {"at 25° from c": 1.69, "along b": 1.96, "at 42° from a": 2.15}, "birefringence_at_long_wavelengths": 0.395, "birefringence_at_589_nm": 0.466, "abbe_number": 17, "onset_of_direct_absorption_at_1_per_μm_eV": 3.63, "onset_above_band_gap_eV": 0.08, "onset_of_direct_absorption_at_10_per_μm_eV": 4.07, "direct_absorption_at_589_nm_per_μm": 0, "efficiency_of_an_ideal_solar_cell_0.5_μm_thick_by_direct_absorption_percent": 0.6}, "structure": {"cell": {"a": 16.787, "b": 9.587, "c": 7.203, "beta": 106.9}, "sites": [["N", "8f", 0.0736, 0.2098, 0.3925], ["H", "8f", 0.0601, 0.138, 0.828], ["H", "8f", 0.1703, 0.3192, 0.5739], ["H", "8f", 0.1997, 0.126, 0.0594], ["H", "8f", 0.2584, 0.1068, 0.6884], ["Cd", "4e", 0, 0.4099, 0.25], ["C", "8f", 0.0416, 0.0856, 0.3224], ["C", "8f", 0.0857, 0.0375, 0.8831], ["C", "8f", 0.149, 0.2157, 0.5211], ["C", "8f", 0.1645, 0.0309, 0.0137], ["C", "8f", 0.1973, 0.098, 0.5843], ["Br", "8f", 0.1019, 0.4068, 0.9912]], "relaxed_in": "r²SCAN+rVV10", "starting_structure": "a measured one from the Crystallography Open Database"}, "ground_state": {"method": "r²SCAN+rVV10", "program": "dft", "energy_above_hull_meV_per_atom": 190, "magnetic_order": "none"}, "notes_on_the_results": {"notes": ["Every transition is moved up by 0.81 eV, which makes the least direct gap 3.60 eV, as in HSE06. The band gap in HSE06 is 3.56 eV, and without phonons nothing is absorbed between the two.", "The transition across r²SCAN+rVV10's least direct gap, at the zone-boundary point k = (1, 0, 0), is weak: its Kane energy 2|p|²/m is 0.11 eV, as a mean over polarisations. The first transition at that point whose mean Kane energy is 1 eV or more lies 0.57 eV higher.", "Some polarisation reaches 1 per μm at 3.60 eV, and at 3.88 eV all of them do, a spread of 0.28 eV. The first polarisation lies at 3° from c and the last at 8° from c, 5° apart. In between, the strongest absorption falls back to 1.4 per μm, at 3.76 eV.", "Up to 11 eV, the mean ε₂, smoothed by 0.1 eV, has peaks of 4.3 at 4.4 eV, 3.9 at 6.3 eV and 3.1 at 8.0 eV.", "Spin–orbit coupling, which is left out, narrows the band gap by 0.06 eV, and may move the onsets by as much."]}, "run_times": {"this_property": ["HSE06 single point with band energies (46 atoms, 30 k-points, bands at 5 k-points): 37 s on 32 vCPUs (AMD EPYC).", "r²SCAN+rVV10 single point with independent-particle optics (46 atoms, 32 k-points, 217 bands, k·p interpolation between the k-points): 40 s on 16 vCPUs (AMD EPYC).", "r²SCAN+rVV10 single point with independent-particle optics (46 atoms, 32 k-points, 1 k-point for the optics, 69 empty bands): 22 s on 16 vCPUs (AMD EPYC).", "Together these used 36 vCPU-minutes."]}}